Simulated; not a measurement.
{"formula": "Bi3Al5S12", "space_group": "Ia-3d", "property": "effective masses", "method": {"name": "r²SCAN without spin–orbit coupling or phonons, as the bare bands' conductivity masses, averaged over each edge's carriers at 300 K", "program": "The DFT code and BoltzTraP2 26.3.1"}, "notes": ["The distance to the next band is the least at one k-point, among the states within 0.1 eV of the edge.", "Spin–orbit coupling on its heavy atoms can change the masses markedly.", "Coordinates of k are in the reciprocal axes of the conventional cell.", "The remaining notes are on the crystal's structure and ground state.", "Without spin–orbit coupling, the gap in r²SCAN of a compound of Pb, Bi or Po can be far wider than the real one, as it is in PbTe and Bi₂Te₃.", "With spin–orbit coupling a gap in r²SCAN is usually too narrow, so it needn't be nearer the real one than the gap without."], "caution": "Some of these results are doubtful; see the notes after them.", "values": {"electron_mass_mₑ": 2.0, "electron_density_of_states_mass_mₑ": 2.8, "effective_density_of_conduction_states_at_300_K_per_cm3": 1.2e+20, "conduction_bottom_at": "H", "distance_to_the_next_conduction_band_eV": 0.0, "hole_mass_mₑ": 3.3, "hole_density_of_states_mass_mₑ": 8.5, "effective_density_of_valence_states_at_300_K_per_cm3": 6.2e+20, "valence_top_at": "near k = (0.25, 0.25, 0.08)", "distance_to_the_next_valence_band_eV": 0.0}, "structure": {"cell": {"a": 15.046}, "sites": [["Bi", "24c", 0.125, 0, 0.25], ["Al", "16a", 0, 0, 0], ["Al", "24d", 0.375, 0, 0.25], ["S", "96h", 0.0302, 0.0551, 0.6482]], "relaxed_in": "r²SCAN", "starting_structure": "a calculated one from the Alexandria database"}, "ground_state": {"method": "r²SCAN", "program": "dft", "energy_above_hull_meV_per_atom": 24, "magnetic_order": "none"}, "notes_on_the_results": {"notes": ["Two bands meet at the conduction bottom, to within 5 meV.", "The remaining notes are on the crystal's structure and ground state.", "The ground state's band edges weren't searched for again with spin–orbit coupling, so its gap with that may be too wide."], "on_the_method": {"known_error": "We have no test on bands as narrow as its holes', whose masses depend strongly on the functional, and whose real carriers often hop as small polarons."}}, "run_times": {"this_property": ["r²SCAN single point with band energies, 9 runs (80 atoms, 2×2×2 k-mesh): from 16 s (bands at 1 k-point) to 7.7 min (bands at 160 k-points) on 16 vCPUs, summing to 29 min.", "BoltzTraP2, band interpolation and Boltzmann transport (80 atoms, 32 bands, 109 irreducible k-points): 5 s on 4 vCPUs (AMD EPYC).", "Together these used 7.7 vCPU-hours."]}}